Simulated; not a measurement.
{"formula": "Y2MgMnO6", "space_group": "P2_1/c", "property": "band gap", "method": {"name": "HSE06, without phonons or spin–orbit coupling", "program": "dft", "known_error": "In our tests on 44 magnetic insulators of 3d metals, HSE06 missed the measured gap, mostly an edge of absorption, by 0.7 eV on average, and was usually too wide."}, "notes": ["The least direct gap is taken within one spin.", "Excitations within a partly filled d shell can absorb light far below this gap.", "Coordinates of k are in the reciprocal axes of the conventional cell.", "The remaining notes are on the crystal's structure and ground state.", "r²SCAN+U can choose the wrong magnetic order, or give one to a crystal that really has none."], "caution": "The crystal's structure or ground state is in some doubt; see the notes after the results.", "structure": {"cell": {"a": 5.242, "b": 5.521, "c": 9.165, "beta": 124.85}, "sites": [["Y", "4e", 0.2319, 0.0665, 0.7488], ["Mg", "2a", 0, 0, 0], ["Mn", "2d", 0.5, 0, 0.5], ["O", "4e", 0.1545, 0.1888, 0.4489], ["O", "4e", 0.2595, 0.7093, 0.444], ["O", "4e", 0.3629, 0.0355, 0.2594]], "relaxed_in": "r²SCAN+U (U = 1.7 eV on Mn)", "starting_structure": "a calculated one from the Alexandria database"}, "values": {"band_gap_eV": 4.06, "gap_type": "indirect", "valence_top_at": "Γ", "conduction_bottom_at": "zone-boundary point k = (0.5, 0.5, −0.5)", "least_direct_gap_eV": 4.22, "least_direct_gap_at": "Γ", "sizes_of_the_largest_moments_within_atomic_spheres_μB": {"Mn": 2.62}}, "ground_state": {"method": "r²SCAN+U", "program": "dft", "energy_above_hull_meV_per_atom": 0, "band_gap_eV": 2.93, "magnetic_order": "ferromagnetic", "kind_of_order_is_decided_in_this_method": false}, "notes_on_the_results": {"notes": ["Both edges belong to the majority spin.", "The remaining notes are on the crystal's structure and ground state.", "The magnetic order is undecided, since the lowest states are too close to rank with confidence.", "The gap depends on the order: in r²SCAN+U and on the same k-points, another state, with opposed spins and no net moment, has a gap that is 0.16 eV wider."]}, "run_times": {"this_property": ["HSE06 single point with band energies (20 atoms, 36 k-points, bands at 7 k-points, spin-polarised): 59 s on 16 vCPUs (AMD EPYC)."]}}